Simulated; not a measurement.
{"formula": "CuCl", "space_group": "Fm-3m", "property": "spin–orbit splittings at the band edges", "method": {"name": "r²SCAN with spin–orbit coupling", "program": "dft", "known_error": "In our tests on 11 semiconductors with no atom heavier than tellurium, r²SCAN's split-off energies were typically 5% under the measured ones (in Carrier and Wei, arXiv:cond-mat/0403409), while its gaps are usually too narrow, and its spin splittings have had only one test against measurement (Sakano et al., arXiv:1205.3005)."}, "notes": ["The bands, and so the gap, were made self-consistent with spin–orbit coupling, with no atom moved.", "The crystal has an inversion, which with time reversal keeps every level twofold, so no band's spins are split.", "The remaining notes are on the crystal's structure and ground state.", "Another structure of this formula, one from Alexandria in space group I4/m, lies 165 meV per atom below the crystal.", "r²SCAN binds monovalent Cu in halides too weakly against divalent Cu and the metal, by 0.3 to 0.5 eV for each Cu atom in our tests against measurement. So it makes the real CuCl, CuBr and CuI unstable, and halides with less Cu too stable.", "r²SCAN puts Cu's and Ag's filled d levels too high, so such a compound's gap is typically 1 to 2 eV too narrow, and can close."], "caution": "The crystal's structure or ground state is in some doubt; see the notes after the results.", "structure": {"cell": {"a": 5.081}, "sites": [["Cu", "4a", 0, 0, 0], ["Cl", "4b", 0.5, 0.5, 0.5]], "relaxed_in": "r²SCAN", "starting_structure": "a calculated one from the Materials Project"}, "values": {"r²SCAN_gap_without_the_coupling_eV": 0.92, "r²SCAN_gap_with_the_coupling_eV": 0.89, "valence_top_at": "L", "conduction_bottom_at": "Γ", "valence_spin_splitting_meV": 0, "valence_spin_splitting_coefficient_α_eV_Å": 0, "conduction_spin_splitting_meV": 0, "conduction_spin_splitting_coefficient_α_eV_Å": 0}, "measured": ["Measured on CuCl (F-43m): band gap 3.4 eV.", "Measured on CuCl (zincblende, F-43m): band gap 3.43 eV (direct, Gamma6-Gamma7).", "Measured on CuCl (F-43m): band gap 3.3 eV (approximate)."], "ground_state": {"method": "r²SCAN", "program": "dft", "energy_above_hull_meV_per_atom": 194, "magnetic_order": "none"}, "notes_on_the_results": {"notes": ["Without the coupling, neither edge is a threefold level that lies clear of the other bands, so no split-off energy is given.", "The remaining notes are on the crystal's structure and ground state.", "Another structure of this formula, one from the Materials Project in space group F-43m, lies 141 meV per atom below the crystal."]}, "run_times": {"this_property": ["r²SCAN+SOC single point with band energies (2 atoms, 432 k-points, with a search for the band edges over many further k-points): 6 s on 4 vCPUs (Intel Xeon)."]}}